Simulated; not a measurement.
{"formula": "Bi2O2(TeO3)", "space_group": "Aem2", "property": "spontaneous polarisation and its reversal", "method": {"name": "r²SCAN+rVV10, by the Berry phase along a path from a relaxed non-polar structure, at 0 K", "program": "The DFT code, with our own scripts for that structure, the path, the branch and the barrier", "known_error": "In our tests on 22 ferroelectric phases, the polarisation at 0 K was typically 28% from the one measured at finite temperature and usually too high, by half or more in all five with barriers under 5 meV per atom. At worst it was 6.6 times the measured one in SrBi₂Ta₂O₉ and 3.5 times in Sn₂P₂S₆, or 1.9 and 2.3 times other published values, which we took up only after seeing those misses. No measurement tests the barrier or the field."}, "notes": ["The polarisation by this route is the change from the reference, a non-polar structure halfway to the reversed crystal, on the one branch that the Berry phase follows over 7 points of a path from there to the crystal, which are interpolated and not relaxed. It is the charge that this route carries, and one that moves other atoms, or turns whole molecules, can give another size or the opposite sign.", "The reference was relaxed with its symmetry held, and is given with its own axes, origin and order of sites.", "The reference is the top of the path. Another route could be easier.", "Of two far references that were found, DFT was given only the one that a learned potential, PET-OMat, chose after relaxing each itself. No value here is the potential's.", "Where a cation has a lone pair, as Pb, Bi and Sn can, r²SCAN can greatly overstate the polar distortion, as it did in PbTiO₃ and Sn₂P₂S₆.", "The values leave out spin–orbit coupling.", "The remaining notes are on the crystal's structure and ground state.", "Without spin–orbit coupling, a wide gap in r²SCAN+rVV10 of an oxide of Bi is typically within about 10% of the measured edge of absorption."], "caution": "Some of these results are doubtful; see the notes after them.", "structure": {"cell": {"a": 11.542, "b": 16.442, "c": 5.497}, "sites": [["Bi", "4c", 0.1208, 0.25, 0], ["Bi", "4c", 0.3763, 0.25, 0.4822], ["Bi", "8d", 0.1088, 0.085, 0.4682], ["Te", "8d", 0.3685, 0.0797, 0.9602], ["O", "4a", 0, 0, 0.2671], ["O", "4c", 0.2095, 0.25, 0.3492], ["O", "8d", 0.0186, 0.1606, 0.1884], ["O", "8d", 0.2349, 0.0454, 0.1216], ["O", "8d", 0.2965, 0.1593, 0.7682], ["O", "8d", 0.4336, 0.1449, 0.2061]], "relaxed_in": "r²SCAN+rVV10", "starting_structure": "a measured one from the Crystallography Open Database"}, "values": {"spontaneous_polarisation_μC_per_cm2": null, "switching_barrier_upper_bound_meV_per_atom": 93.4, "polar_well_depth_upper_bound_meV_per_atom": 93.4, "ideal_switching_field_upper_bound_MV_per_cm": null, "polarisation_by_this_route_μC_per_cm2": 1.6, "its_components_along_the_axes_μC_per_cm2": {"c": -1.6}, "quanta_between_branches_μC_per_cm2": {"c": 16.9}, "shifts_along_the_polarisation_Å": {"Bi1": -0.04, "Bi2": 0.06, "Bi3": 0.14, "Te": 0.18, "O1": -0.13, "O2": 0.79, "O3": 0.3, "O4": -0.7, "O5": -0.16, "O6": 0.23}, "reference_band_gap_eV": 2.08, "reference_energy_above_the_crystal_meV_per_atom": 93.4, "reference_structure": {"space_group": "Cmme", "cell": {"a": 5.612, "b": 16.364, "c": 11.449}, "sites": [["Bi", "4g", 0, 0.25, 0.1015], ["Bi", "4g", 0, 0.25, 0.6329], ["Bi", "8m", 0, 0.0828, 0.8899], ["Te", "8m", 0, 0.0699, 0.3564], ["O", "4a", 0.25, 0, 0], ["O", "4g", 0, 0.25, 0.8106], ["O", "8j", 0.25, 0.1668, 0], ["O", "8m", 0, 0.0558, 0.1939], ["O", "16o", 0.2454, 0.1398, 0.6409]]}}, "ground_state": {"method": "r²SCAN+rVV10", "program": "dft", "energy_above_hull_meV_per_atom": 0, "magnetic_order": "none"}, "notes_on_the_results": {"notes": ["The polarisation is given as this route's and not as the crystal's, since the route carries so little charge for its barrier that a field is unlikely to drive it.", "The shifts of the crystal's sites run from the reference to the crystal, and are measured from the mean of the O atoms. The largest shift in any direction is 0.89 Å, of O.", "No switching field is given, since that needs a clear barrier, and a polarisation that is sizeable and grows steadily all along the path.", "The path has a gap at every point that was calculated.", "Another reference, in space group Cmme, lies 146 meV per atom above the crystal. Its unrelaxed path's barrier is 146 meV per atom. By that route the polarisation would be 65.9 μC/cm² along +c, since other atoms end in other places, and so more or less charge is carried across the crystal.", "The search went on to far references, which take a large shear, or a shift of over 1.2 Å for some atom or 0.56 Å as a root mean square. Their paths' values are printed only for comparison, since a real crystal may well not switch by so long a route.", "A far one, in space group P2/c, lies 109 meV per atom above the crystal. Its unrelaxed path's barrier is 242 meV per atom, and it carries 15.3 μC/cm²."]}, "run_times": {"this_property": ["r²SCAN+rVV10 relaxation, 6 runs (32 atoms): from 12 s (24 k-points, 2 steps) to 38 s (24 k-points, 13 steps) on 16 vCPUs (AMD EPYC), summing to 2.6 min.", "r²SCAN+rVV10 single point, 2 runs (32 atoms): 21 s (96 k-points) and 21 s (80 k-points) on 16 vCPUs (AMD EPYC).", "r²SCAN+rVV10 single point with band energies, 9 runs (32 atoms): from 10 s (16 k-points, bands at 14 k-points) to 30 s (24 k-points, bands at 74 k-points) on 16 vCPUs (AMD EPYC), summing to 2.6 min.", "r²SCAN+rVV10 single point with Berry-phase polarisation, 24 runs (32 atoms, 75 k-points): 1.9 to 4.1 min each on 16 vCPUs (AMD EPYC), summing to 61 min.", "The learned potential PET-OMat, screening of polarisation-switching paths (32 atoms, 2 paths): 19 s on 4 vCPUs (Intel Xeon).", "Together these used 18 vCPU-hours."]}}